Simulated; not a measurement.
{"material": "amorphous La₂Si₂O₇", "defect": "Ta in place of La", "method": "These results are calculated by density functional theory, in the hybrid HSE06 unless a key names another functional. The film is modelled by 6 periodic cells, with no surface, which were chosen from 8 for a low energy, a wide gap and few dangling bonds. First the learned potential PET-MAD-S 1.6 quenched them from the melt at about 70 K/ps, with springs to keep hot anions from pairing. r²SCAN then aged each by keeping whichever of over 100 local disturbances lowered it, and r²SCAN+rVV10 relaxed it to zero stress. Plain r²SCAN then relaxed its atoms once more. Each site is a random La atom of a cell. The film only relaxes about the defect, and isn't melted or annealed with it, so an impurity that was there during growth may be bonded otherwise. Our plane-wave PAW DFT code relaxed each charge at fixed volume and spin, first in r²SCAN (500 eV) from distorted starts and from the neighbouring charges' structures, and then in HSE06 (450 eV) from the best of those, at Γ. Spin–orbit coupling and zero-point motion are left out. Charged cells have Kumagai and Oba's correction, and vertical levels that of Gake et al., both in our own code, with the film's dielectric constants from perturbation theory in r²SCAN, at Γ in one to three of its cells.", "known_error": "In our tests, mostly on vacancies, H and main-group guests in oxides and nitrides, a site's thermodynamic level in HSE06 moved by 0.05 eV in VASP at the same structures (root mean square), by 0.2 in a cell four times as large, and by 0.2 with 60% more starts, which moved a mean of six sites by 0.1. Most hardly moved, and a few by 1 eV or more. Those starts moved HSE06's vertical levels by 0.4 eV, and formation energies in both HSE06 and r²SCAN by 0.2, apart from two sites in Si₃N₄. Where we compared them, HSE06's gaps of such cells lay from about 1.5 eV under measured ones (SiO₂ and AlN) to about 1 over (Nb₂O₅), so whether a level near an edge is in a real film's gap isn't settled.", "check_against_measurements": "In HSE06, eleven vertical levels in amorphous oxides were 0.9 eV from measured absorption, photoemission and detrapping energies (root mean square), which misses our bar of 0.6, though an absorption also has the attraction that these leave out. The error in a change was 1.2 eV, against 2.1 for predicting none. HSE06's thermodynamic levels in two silicate glasses failed against redox potentials in melts: under 80% of pairs were in order, and changes were worse than predicting none. A melt compensates each charge and these cells don't, and the errors follow the defect's charge, by about 1 eV for each unit.", "definitions": "A level is the Fermi level at which two relaxed charges are equal in energy, whatever barrier lies between them. A vertical level keeps the atoms of its first charge, and has no attraction between electron and hole. Each method's edges are its own highest filled and lowest empty levels of the same cell with nothing added. They can be tail states, and they and the film's own traps can lie on the miscoordinated atoms that a fast quench leaves. U is the level at which a charge gains an electron less that at which it loses one. It is given only at sites where every carrier is on or beside the defect, and the spin on the Ta changes in both steps with no bond between anions made or broken, so its mean needn't be the difference of the mean levels. A carrier counts as spread if under about half of it lies in a sphere of 15 atoms' volume. So small a cell can't hold a shallow, hydrogen-like state. A state with no unpaired electron is spin-restricted. Each method has its own state of each charge, which is the lowest that it found, except that one with a spread carrier has to be 0.7 eV lower to count, and one with a carrier trapped elsewhere 0.5 eV. Charges that weren't tried can be lower, as the film itself can trap further carriers. A bond is any contact within 0.45 Å of the covalent radii's sum that no third atom bridges at over 80°. Formation energies have the Fermi level at the method's own valence edge, and exchange atoms with bcc Ta and double hcp La. They leave out what the glass itself gained, where undoing the defect shows a gain. If the Ta held all the change, its formal valence would be the charge plus 3. An atom's spin or share is that in its Voronoi cell.", "charges_tried": ["+2", "+1", "0", "−1"], "site": "1 of 6", "place_angstrom": [3.05, 7.36, 1.51], "bonds_of_the_La_that_was_there_in_r2scan": "O at 2.25, O at 2.37, O at 2.42, O at 2.45, O at 2.61, O at 2.80, O at 2.85 Å", "the_host_cells_atoms_by_number_of_bonds_in_r2scan": {"La": {"6": 1, "7": 9, "8": 8, "9": 2}, "O": {"2": 4, "3": 41, "4": 25}, "Si": {"4": 20}}, "structure_before_relaxing_made_from_the_r2scan_host": {"lattice_angstrom": [[11.653, -0.298, -0.091], [-0.302, 11.568, 0.179], [-0.093, 0.178, 11.72]], "positions_angstrom": {"La1": [6.47, 0.7, 4.07], "La2": [3.47, 11.09, 6.94], "La3": [6.36, 5.7, 11.92], "La4": [8.95, 8.42, 9.09], "La5": [4.01, 3.7, 6.88], "La6": [3.03, 3.12, 10.58], "La7": [7.84, 4.84, 3.77], "La8": [9.63, 1.43, 6.59], "La9": [5.71, 7.01, 6.27], "La10": [9.17, 8.69, 0.76], "La11": [8.57, 8.97, 4.64], "La12": [1.83, 1.69, 4.44], "La13": [5.5, 8.92, 10.52], "La14": [0.8, 5.25, 5.15], "La15": [1.0, 9.19, 10.08], "La16": [8.25, 2.03, 0.75], "La17": [0.55, 9.43, 4.1], "La18": [9.4, 4.16, 9.6], "La19": [11.39, 0.55, 10.9], "O20": [3.84, 5.47, 2.42], "O21": [8.76, 4.33, 6.16], "O22": [4.44, 1.96, 8.68], "O23": [2.73, 4.1, 4.5], "O24": [10.22, 10.45, 3.8], "O25": [8.05, 2.73, 8.0], "O26": [0.82, 5.03, 11.79], "O27": [10.61, 6.12, 10.33], "O28": [3.31, 9.56, 11.32], "O29": [4.71, 10.83, 9.09], "O30": [1.0, 10.98, 5.93], "O31": [3.72, 4.87, 9.14], "O32": [5.69, 11.17, 6.44], "O33": [7.97, -0.02, 8.05], "O34": [0.23, 3.85, 2.39], "O35": [10.78, 2.97, 7.98], "O36": [6.52, 0.99, 10.16], "O37": [7.56, 9.22, 2.39], "O38": [1.23, 7.6, 6.42], "O39": [7.45, 6.61, 2.19], "O40": [8.63, 6.14, 8.18], "O41": [8.06, 11.12, 5.7], "O42": [10.46, 9.49, 10.63], "O43": [6.14, 7.95, 4.11], "O44": [10.28, 7.98, 2.83], "O45": [1.17, 2.32, 9.37], "O46": [5.41, 7.98, 1.34], "O47": [3.39, 6.13, 6.46], "O48": [8.51, 0.49, 2.81], "O49": [10.4, 10.99, 7.6], "O50": [1.55, 3.96, 7.16], "O51": [1.65, 11.4, 3.25], "O52": [1.45, 2.31, 0.5], "O53": [10.66, 6.03, 1.2], "O54": [1.34, 11.13, 11.65], "O55": [3.66, 11.09, 1.59], "O56": [4.09, 11.18, 4.22], "O57": [7.81, 4.11, 11.17], "O58": [0.66, 1.55, 6.87], "O59": [7.17, 2.53, 5.49], "O60": [6.12, 1.41, 1.72], "O61": [10.69, 6.03, 6.61], "O62": [3.95, 0.71, 10.83], "O63": [10.16, -0.5, 1.01], "O64": [0.85, 6.93, 3.27], "O65": [4.82, 3.41, 0.33], "O66": [7.3, 9.07, 7.2], "O67": [8.18, 6.73, 5.61], "O68": [11.04, 1.25, 2.76], "O69": [9.22, 3.16, 2.77], "O70": [10.53, 2.89, 11.73], "O71": [5.28, 4.91, 4.62], "O72": [1.35, 10.97, 8.48], "O73": [6.67, 3.88, 2.0], "O74": [4.08, 6.75, 11.0], "O75": [11.21, 8.07, 8.29], "O76": [10.62, 8.46, 5.73], "O77": [5.19, 7.18, 8.74], "O78": [3.65, 8.7, 6.68], "O79": [7.6, 7.63, 10.94], "O80": [2.58, 7.3, 8.74], "O81": [3.49, 1.66, 5.88], "O82": [9.09, 1.1, 10.24], "O83": [4.41, 2.93, 3.01], "O84": [7.55, 10.25, 10.46], "O85": [6.26, 4.59, 7.09], "O86": [11.2, 2.86, 4.73], "O87": [2.76, 9.1, 3.09], "O88": [10.27, 5.47, 3.82], "O89": [0.98, 7.61, 11.83], "Si90": [9.04, 5.86, 6.67], "Si91": [5.41, 2.85, 1.72], "Si92": [0.38, 3.47, 0.78], "Si93": [0.31, 11.45, 7.35], "Si94": [5.01, 0.74, 9.56], "Si95": [6.53, 7.95, 2.53], "Si96": [10.01, -0.03, 2.56], "Si97": [7.11, 10.66, 6.96], "Si98": [7.39, 3.51, 6.77], "Si99": [7.89, 0.19, 9.69], "Si100": [11.33, 7.54, 6.81], "Si101": [3.9, 6.44, 9.42], "Si102": [0.68, 2.85, 7.93], "Si103": [2.75, 7.46, 7.09], "Si104": [-0.1, 6.41, 11.7], "Si105": [10.93, 6.48, 2.76], "Si106": [3.11, 10.69, 3.06], "Si107": [4.08, 4.46, 3.64], "Si108": [2.93, 11.05, 11.85], "Si109": [10.71, 2.8, 3.18], "Ta110": [3.05, 7.36, 1.51]}}, "gap_in_hse06_ev": 6.17, "gap_in_r2scan_ev": 4.92, "levels": [{"charges": "+2/+1", "above_valence_edge_in_hse06_ev": 4.41, "below_conduction_edge_in_hse06_ev": 1.76, "above_valence_edge_in_r2scan_ev": 3.79}, {"charges": "+1/0", "above_valence_edge_in_hse06_ev": 5.34, "below_conduction_edge_in_hse06_ev": 0.83, "above_valence_edge_in_r2scan_ev": 4.51}, {"charges": "0/−1", "above_valence_edge_in_hse06_ev": 4.93, "below_conduction_edge_in_hse06_ev": 1.24, "above_valence_edge_in_r2scan_ev": 4.11}, {"charges": "+1/−1", "above_valence_edge_in_hse06_ev": 5.13, "below_conduction_edge_in_hse06_ev": 1.03, "above_valence_edge_in_r2scan_ev": 4.31}], "vertical_levels": [{"from_charge": "+2", "to_charge": "+1", "above_valence_edge_in_hse06_ev": 5.62, "below_conduction_edge_in_hse06_ev": 0.54}, {"from_charge": "+1", "to_charge": "+2", "above_valence_edge_in_hse06_ev": 3.02, "below_conduction_edge_in_hse06_ev": 3.14}, {"from_charge": "0", "to_charge": "+1", "above_valence_edge_in_hse06_ev": 1.4, "below_conduction_edge_in_hse06_ev": 4.77}, {"from_charge": "0", "to_charge": "−1", "above_valence_edge_in_hse06_ev": 6.15, "below_conduction_edge_in_hse06_ev": 0.02}, {"from_charge": "−1", "to_charge": "0", "above_valence_edge_in_hse06_ev": 3.54, "below_conduction_edge_in_hse06_ev": 2.63}], "u_by_charge_in_hse06_ev": {"+1": 0.93, "0": -0.41}, "states_in_hse06": [{"charge": "+2", "unpaired_electrons": 0, "lowest_of_the_charges_tried_at_fermi_levels": "below 4.41 eV", "formation_energy_in_r2scan_ev": -2.51, "correction_included_in_hse06_ev": 0.35, "bonds_of_the_added_Ta": "O at 1.90, O at 1.91, O at 1.97, O at 1.97, O at 2.06, O at 2.19 Å", "unpaired_electrons_tried_in_either_method": [0], "starts": {"HSE06": 2, "r²SCAN": 8}, "largest_force_ev_per_angstrom": 0.037, "relaxed_positions_of_atoms_that_moved_over_0.15_angstrom": {"La2": [3.35, 11.02, 6.37], "La3": [6.84, 5.82, 11.27], "La4": [8.9, 9.13, 8.84], "La5": [3.82, 3.49, 6.55], "La7": [7.84, 4.89, 3.52], "La8": [9.58, 1.39, 6.31], "La9": [5.64, 6.74, 6.3], "La10": [9.04, 8.81, 0.69], "La12": [2.32, 1.92, 3.29], "La13": [5.51, 9.13, 9.94], "La14": [0.52, 5.15, 5.29], "La15": [0.83, 8.94, 10.19], "La16": [8.37, 1.95, 0.72], "La18": [9.66, 3.78, 9.52], "La19": [11.52, 0.34, 10.81], "O20": [3.49, 6.08, 2.37], "O21": [8.11, 5.13, 6.1], "O22": [3.93, 1.96, 8.53], "O23": [2.52, 4.28, 4.27], "O25": [8.23, 2.93, 7.64], "O26": [1.07, 4.82, 11.87], "O27": [11.47, 6.49, 10.45], "O28": [3.61, 9.55, 11.68], "O29": [4.19, 10.86, 8.8], "O30": [1.01, 10.37, 6.48], "O31": [3.42, 5.02, 9.45], "O32": [5.53, 11.84, 6.54], "O33": [7.99, 0.17, 7.95], "O35": [10.8, 2.74, 7.68], "O36": [6.19, 1.1, 9.69], "O37": [7.53, 9.23, 2.56], "O38": [1.16, 7.34, 6.68], "O39": [7.78, 6.8, 1.65], "O40": [8.57, 5.68, 8.71], "O41": [7.71, 10.91, 5.71], "O42": [10.36, 9.62, 10.66], "O43": [6.84, 7.27, 4.09], "O44": [10.4, 8.05, 2.63], "O45": [0.96, 2.39, 9.46], "O46": [5.39, 7.86, 1.72], "O47": [3.42, 6.03, 6.69], "O48": [8.58, 0.55, 2.98], "O49": [10.2, 10.9, 7.38], "O50": [1.55, 3.76, 7.11], "O51": [2.15, 11.05, 3.87], "O52": [1.63, 2.17, 0.8], "O53": [11.1, 5.91, 1.29], "O54": [1.37, 10.89, 11.83], "O55": [3.54, 11.37, 1.73], "O56": [4.66, 10.55, 4.05], "O57": [8.16, 4.05, 11.2], "O58": [0.86, 1.25, 6.97], "O59": [7.34, 2.84, 5.19], "O60": [6.23, 2.0, 1.94], "O61": [10.49, 6.0, 6.9], "O64": [0.72, 6.95, 3.69], "O65": [5.05, 3.41, -0.06], "O66": [6.51, 9.48, 7.7], "O67": [8.29, 7.57, 6.86], "O69": [9.25, 3.18, 2.54], "O70": [10.72, 2.7, 11.74], "O71": [5.01, 5.13, 4.46], "O72": [0.67, 11.03, 9.08], "O73": [6.4, 4.6, 1.74], "O74": [4.13, 7.03, 11.15], "O75": [11.03, 8.23, 8.26], "O76": [10.69, 8.21, 5.59], "O77": [5.28, 6.93, 8.88], "O78": [3.6, 8.58, 6.5], "O79": [7.6, 7.99, 10.62], "O80": [2.73, 7.54, 8.84], "O81": [3.7, 1.66, 5.02], "O82": [8.87, 1.39, 10.14], "O83": [4.1, 3.51, 2.47], "O84": [7.39, 10.59, 10.42], "O85": [5.92, 4.34, 7.05], "O86": [10.83, 2.94, 4.74], "O87": [2.97, 8.92, 2.57], "O88": [10.06, 5.59, 3.75], "O89": [1.65, 7.44, 12.26], "Si90": [8.85, 6.1, 7.21], "Si91": [5.44, 3.34, 1.48], "Si92": [0.49, 3.32, 0.86], "Si93": [0.17, 11.24, 7.56], "Si94": [4.63, 0.74, 9.3], "Si95": [6.81, 7.79, 2.52], "Si97": [6.74, 10.92, 7.03], "Si98": [7.32, 3.7, 6.58], "Si99": [7.69, 0.48, 9.54], "Si101": [3.86, 6.52, 9.58], "Si102": [0.71, 2.63, 7.88], "Si104": [0.45, 6.35, 11.92], "Si106": [3.42, 10.43, 3.06], "Si107": [3.82, 4.86, 3.44], "Ta110": [3.56, 7.6, 1.23]}}, {"charge": "+1", "unpaired_electrons": 1, "carriers": "on or beside the defect", "lowest_of_the_charges_tried_at_fermi_levels": "above 4.41 eV and below 5.13 eV", "formation_energy_in_r2scan_ev": 1.28, "correction_included_in_hse06_ev": 0.06, "bonds_of_the_added_Ta": "O at 1.94, O at 2.02, O at 2.03, O at 2.09, O at 2.20, O at 2.21 Å", "atoms_with_most_spin": [{"atom": "Ta110", "spin": 0.73}], "unpaired_electrons_tried_in_either_method": [1], "starts": {"HSE06": 1, "r²SCAN": 11}, "largest_force_ev_per_angstrom": 0.021, "relaxed_positions_of_atoms_that_moved_over_0.15_angstrom": {"La2": [3.36, 11.01, 6.37], "La3": [6.69, 5.81, 11.46], "La4": [8.87, 8.87, 8.88], "La5": [3.87, 3.49, 6.63], "La7": [7.89, 4.93, 3.58], "La9": [5.65, 6.74, 6.25], "La10": [9.02, 8.8, 0.7], "La11": [8.65, 9.05, 4.75], "La12": [2.35, 1.89, 3.37], "La13": [5.49, 9.09, 9.94], "La14": [0.63, 5.15, 5.25], "La15": [0.83, 8.91, 10.18], "La17": [0.62, 9.29, 4.07], "La18": [9.82, 4.13, 9.62], "La19": [11.48, 0.32, 10.79], "O20": [3.57, 6.0, 2.42], "O21": [8.13, 5.13, 6.09], "O22": [4.04, 1.97, 8.6], "O23": [2.61, 4.23, 4.3], "O25": [8.3, 3.08, 7.77], "O26": [1.18, 4.76, 11.92], "O27": [11.45, 6.22, 10.39], "O28": [3.58, 9.54, 11.59], "O29": [4.22, 10.85, 8.83], "O30": [1.0, 10.42, 6.51], "O31": [3.54, 4.94, 9.32], "O32": [5.54, 11.79, 6.53], "O33": [7.93, 0.3, 7.99], "O34": [0.32, 3.73, 2.52], "O36": [6.21, 0.98, 9.88], "O37": [7.56, 9.23, 2.56], "O38": [1.2, 7.38, 6.57], "O39": [7.72, 6.74, 1.76], "O40": [8.73, 5.96, 8.65], "O41": [7.78, 11.01, 5.75], "O43": [6.79, 7.35, 4.13], "O44": [10.45, 8.0, 2.54], "O45": [1.05, 2.35, 9.49], "O46": [5.41, 7.92, 1.69], "O47": [3.39, 6.0, 6.59], "O49": [10.12, 10.8, 7.45], "O50": [1.58, 3.71, 7.12], "O51": [2.18, 11.06, 3.92], "O52": [1.65, 2.12, 0.85], "O53": [11.14, 5.85, 1.25], "O54": [1.33, 10.84, 11.82], "O55": [3.51, 11.3, 1.72], "O56": [4.7, 10.57, 4.04], "O57": [8.17, 4.16, 11.15], "O58": [0.61, 1.27, 7.04], "O59": [7.42, 2.78, 5.31], "O60": [6.17, 1.76, 1.86], "O61": [10.55, 6.03, 6.75], "O62": [3.79, 0.63, 10.8], "O64": [0.76, 6.91, 3.64], "O65": [5.06, 3.44, 0.01], "O66": [6.62, 9.5, 7.72], "O67": [8.33, 7.61, 6.69], "O68": [11.14, 1.19, 2.87], "O69": [9.27, 3.16, 2.61], "O70": [10.75, 2.76, 11.78], "O71": [5.13, 5.06, 4.47], "O72": [0.63, 11.02, 9.11], "O73": [6.62, 4.28, 1.8], "O74": [4.24, 6.95, 11.02], "O75": [11.09, 8.17, 8.22], "O76": [10.74, 8.28, 5.53], "O77": [5.26, 6.98, 8.71], "O78": [3.65, 8.57, 6.51], "O79": [7.54, 7.89, 10.71], "O80": [2.7, 7.44, 8.79], "O81": [3.64, 1.64, 5.16], "O82": [8.91, 1.3, 10.26], "O83": [4.2, 3.4, 2.56], "O84": [7.48, 10.47, 10.37], "O85": [5.97, 4.36, 7.09], "O86": [10.88, 2.93, 4.8], "O87": [2.93, 8.88, 2.72], "O88": [10.11, 5.57, 3.72], "O89": [1.65, 7.41, 12.13], "Si90": [8.92, 6.17, 7.09], "Si91": [5.47, 3.17, 1.53], "Si92": [0.54, 3.29, 0.92], "Si93": [0.09, 11.21, 7.59], "Si94": [4.66, 0.71, 9.37], "Si95": [6.77, 7.82, 2.56], "Si97": [6.79, 10.96, 7.07], "Si98": [7.37, 3.72, 6.66], "Si99": [7.73, 0.42, 9.62], "Si102": [0.7, 2.65, 7.95], "Si104": [0.5, 6.26, 11.88], "Si106": [3.43, 10.38, 3.09], "Si107": [3.89, 4.83, 3.46], "Ta110": [3.56, 7.61, 1.19]}}, {"charge": "0", "unpaired_electrons": 0, "carriers": "on or beside the defect", "formation_energy_in_r2scan_ev": 5.79, "bonds_of_the_added_Ta": "O at 1.80, O at 1.89, O at 1.94, O at 2.01, Si at 2.85 Å", "other_minima": [{"uncorrected_energy_over_this_in_hse06_ev": 0.01, "unpaired_electrons": 2, "carriers": "some trapped elsewhere in the film"}, {"uncorrected_energy_over_this_in_hse06_ev": 0.06, "unpaired_electrons": 0}, {"uncorrected_energy_over_this_in_hse06_ev": 0.28, "unpaired_electrons": 2}], "unpaired_electrons_tried_in_either_method": [0, 2], "starts": {"HSE06": 4, "r²SCAN": 16}, "largest_force_ev_per_angstrom": 0.022, "relaxed_positions_of_atoms_that_moved_over_0.15_angstrom": {"La1": [6.24, 0.87, 4.16], "La3": [6.46, 5.72, 11.57], "La5": [3.98, 3.67, 6.7], "La6": [2.88, 3.41, 10.78], "La7": [7.64, 4.85, 3.66], "La8": [9.47, 1.28, 6.36], "La9": [5.9, 7.01, 6.7], "La10": [8.69, 8.96, 0.83], "La11": [8.74, 8.77, 4.65], "La12": [2.05, 1.56, 4.13], "La13": [5.43, 9.04, 10.11], "La14": [0.61, 5.15, 5.17], "La17": [0.64, 9.41, 3.85], "La18": [9.66, 3.75, 9.56], "La19": [11.32, 0.5, 11.09], "O20": [3.71, 5.63, 2.46], "O21": [8.56, 4.83, 6.17], "O22": [4.45, 1.86, 8.22], "O23": [2.61, 4.04, 4.37], "O24": [10.3, 10.34, 3.64], "O25": [8.19, 2.88, 7.9], "O26": [1.01, 4.87, 11.92], "O27": [11.7, 6.72, 10.54], "O28": [3.24, 9.73, 10.75], "O29": [4.85, 11.01, 8.97], "O30": [1.19, 11.1, 5.68], "O31": [3.64, 4.6, 8.88], "O34": [0.15, 3.83, 2.52], "O35": [10.83, 2.66, 7.65], "O36": [6.47, 1.26, 10.05], "O37": [7.23, 9.04, 2.7], "O38": [1.43, 7.58, 6.58], "O39": [7.16, 6.56, 1.99], "O40": [9.1, 5.84, 8.64], "O41": [8.25, 10.38, 6.21], "O42": [10.34, 9.7, 10.74], "O43": [6.73, 7.22, 4.47], "O44": [10.24, 8.03, 2.56], "O45": [1.03, 2.56, 9.45], "O46": [5.0, 7.73, 0.46], "O47": [3.66, 6.18, 6.53], "O48": [8.6, 0.48, 3.68], "O49": [10.65, 11.26, 7.3], "O51": [2.01, 11.21, 3.04], "O52": [1.39, 2.19, 0.73], "O53": [11.05, 5.94, 1.25], "O55": [3.84, 10.94, 1.19], "O56": [4.48, 10.74, 3.83], "O57": [8.02, 4.12, 11.07], "O58": [1.37, 1.54, 6.96], "O59": [7.31, 2.71, 5.46], "O61": [10.81, 6.11, 6.65], "O62": [3.82, 0.88, 10.55], "O63": [9.62, -0.15, 1.21], "O64": [0.63, 6.98, 3.61], "O65": [5.05, 3.07, -0.02], "O66": [6.75, 9.09, 7.99], "O67": [8.48, 7.41, 6.71], "O71": [5.21, 4.53, 4.43], "O72": [1.46, 10.7, 8.24], "O73": [6.55, 3.94, 1.79], "O74": [3.72, 5.78, 11.11], "O75": [11.17, 8.22, 8.2], "O76": [10.96, 8.47, 5.55], "O77": [5.3, 6.76, 9.22], "O78": [3.88, 8.69, 7.03], "O79": [7.7, 7.76, 10.88], "O80": [2.73, 7.14, 8.87], "O81": [3.94, 1.5, 5.27], "O83": [4.1, 3.02, 2.51], "O84": [7.37, 10.48, 10.68], "O86": [10.91, 2.91, 4.8], "O87": [3.02, 8.88, 2.61], "O88": [9.92, 5.64, 3.72], "O89": [1.79, 7.4, 12.56], "Si90": [9.21, 6.02, 7.06], "Si91": [5.4, 2.83, 1.51], "Si92": [0.37, 3.41, 0.94], "Si93": [0.56, 11.5, 7.16], "Si94": [5.0, 0.93, 9.38], "Si95": [6.26, 7.69, 2.89], "Si96": [9.88, 0.03, 2.81], "Si97": [7.03, 10.51, 7.23], "Si98": [7.45, 3.69, 6.75], "Si99": [7.81, 0.34, 9.75], "Si100": [11.5, 7.63, 6.78], "Si101": [3.85, 6.06, 9.53], "Si103": [2.92, 7.42, 7.24], "Si104": [0.56, 6.47, 12.02], "Si106": [3.43, 10.49, 2.69], "Si107": [3.94, 4.37, 3.48], "Si108": [2.93, 11.12, 11.51], "Ta110": [3.72, 7.34, 1.66]}}, {"charge": "−1", "unpaired_electrons": 1, "carriers": "on or beside the defect", "lowest_of_the_charges_tried_at_fermi_levels": "above 5.13 eV", "formation_energy_in_r2scan_ev": 9.91, "correction_included_in_hse06_ev": 0.17, "bonds_of_the_added_Ta": "O at 1.87, O at 1.97, O at 2.05, O at 2.31, O at 2.38, Si at 2.79 Å", "atoms_with_most_spin": [{"atom": "Ta110", "spin": 0.67}], "unpaired_electrons_tried_in_either_method": [1, 3], "starts": {"HSE06": 1, "r²SCAN": 22}, "largest_force_ev_per_angstrom": 0.039, "relaxed_positions_of_atoms_that_moved_over_0.15_angstrom": {"La1": [6.28, 0.79, 4.11], "La3": [6.49, 5.85, 11.58], "La4": [9.0, 8.6, 9.06], "La5": [3.96, 3.67, 6.72], "La6": [2.89, 3.39, 10.92], "La7": [7.61, 4.86, 3.64], "La9": [5.88, 7.03, 6.63], "La10": [8.71, 8.86, 0.81], "La12": [2.04, 1.46, 4.1], "La13": [5.42, 9.08, 10.05], "La14": [0.6, 5.1, 5.17], "La15": [0.94, 8.97, 10.2], "La16": [8.21, 2.19, 0.58], "La17": [0.65, 9.28, 3.77], "La18": [9.84, 4.19, 9.65], "O20": [3.38, 5.67, 2.57], "O21": [8.45, 4.94, 6.1], "O22": [4.48, 1.96, 8.27], "O23": [2.57, 3.92, 4.41], "O24": [10.37, 10.21, 3.3], "O25": [8.29, 3.09, 7.97], "O26": [1.09, 4.79, 12.09], "O27": [11.49, 6.22, 10.4], "O28": [3.19, 9.73, 10.66], "O29": [4.83, 11.07, 8.93], "O30": [1.09, 11.14, 5.74], "O31": [3.6, 4.63, 9.06], "O32": [5.81, 11.07, 6.31], "O33": [7.85, 0.13, 8.11], "O34": [0.06, 3.74, 2.61], "O35": [10.9, 2.78, 7.86], "O36": [6.45, 1.24, 10.13], "O37": [7.15, 9.03, 2.59], "O38": [1.41, 7.56, 6.57], "O39": [7.37, 6.6, 1.93], "O40": [8.98, 6.05, 8.52], "O41": [8.32, 10.49, 6.27], "O42": [10.38, 9.6, 10.74], "O43": [6.68, 7.22, 4.37], "O44": [10.12, 7.86, 2.61], "O45": [1.17, 2.54, 9.53], "O46": [5.17, 7.92, 0.33], "O47": [3.64, 6.15, 6.58], "O48": [8.53, 0.07, 3.55], "O49": [10.66, 11.32, 7.57], "O51": [2.07, 11.07, 3.1], "O52": [1.31, 2.08, 0.84], "O53": [11.02, 5.87, 1.22], "O55": [3.79, 10.91, 1.15], "O56": [4.58, 10.67, 3.72], "O57": [8.11, 4.25, 11.06], "O58": [1.36, 1.57, 7.03], "O59": [7.33, 2.67, 5.57], "O60": [6.17, 1.53, 1.88], "O62": [3.79, 0.88, 10.55], "O63": [9.69, 0.0, 1.08], "O64": [0.57, 6.89, 3.61], "O65": [5.11, 3.07, -0.06], "O66": [6.76, 9.13, 7.94], "O67": [8.45, 7.53, 6.51], "O68": [10.95, 1.16, 3.13], "O69": [9.01, 2.93, 2.76], "O71": [5.14, 4.54, 4.38], "O72": [1.49, 10.69, 8.28], "O73": [6.54, 4.03, 1.77], "O74": [3.78, 5.96, 11.24], "O75": [11.2, 8.2, 8.19], "O76": [10.96, 8.53, 5.52], "O77": [5.27, 6.78, 9.21], "O78": [3.86, 8.66, 7.04], "O79": [7.82, 7.75, 10.82], "O80": [2.7, 7.15, 8.91], "O81": [3.93, 1.42, 5.26], "O83": [4.05, 3.1, 2.42], "O84": [7.42, 10.46, 10.59], "O86": [10.78, 2.93, 4.92], "O87": [3.05, 8.76, 2.53], "O88": [9.96, 5.38, 3.67], "O89": [1.63, 7.46, 12.21], "Si90": [9.14, 6.15, 6.93], "Si91": [5.41, 2.9, 1.5], "Si92": [0.35, 3.35, 1.03], "Si93": [0.55, 11.52, 7.26], "Si94": [4.99, 0.97, 9.41], "Si95": [6.26, 7.61, 2.75], "Si96": [9.89, -0.02, 2.7], "Si97": [7.02, 10.55, 7.2], "Si98": [7.44, 3.75, 6.79], "Si99": [7.79, 0.35, 9.74], "Si100": [11.49, 7.66, 6.74], "Si101": [3.84, 6.11, 9.62], "Si102": [0.85, 2.85, 7.97], "Si103": [2.89, 7.39, 7.27], "Si104": [0.49, 6.34, 11.94], "Si105": [10.79, 6.39, 2.74], "Si106": [3.47, 10.34, 2.64], "Si107": [3.83, 4.41, 3.46], "Si108": [2.89, 11.09, 11.47], "Si109": [10.48, 2.72, 3.35], "Ta110": [3.83, 7.21, 1.43]}}]}